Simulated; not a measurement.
{"material": "amorphous InGaZnO₄", "defect": "S in place of O", "method": "These results are calculated by density functional theory, in the hybrid HSE06 unless a key names another functional. The film is modelled by 6 periodic cells, with no surface, which were chosen from 8 for a low energy and a wide gap. First the learned potential PET-MAD-S 1.6 quenched them from the melt at about 60 K/ps, with springs to keep hot anions from pairing. r²SCAN then aged each by keeping whichever of over 100 local disturbances lowered it, and r²SCAN+rVV10 relaxed it to zero stress. Plain r²SCAN then relaxed its atoms once more. Each site is a random O atom of a cell. The film only relaxes about the defect, and isn't melted or annealed with it, so an impurity that was there during growth may be bonded otherwise. Our plane-wave PAW DFT code relaxed each charge at fixed volume and spin, first in r²SCAN (500 eV) from distorted starts and from the neighbouring charges' structures, and then in HSE06 (450 eV) from the best of those, at the k-point (¼, ¼, ¼), with Γ too for the band edges. Spin–orbit coupling and zero-point motion are left out. Charged cells have Kumagai and Oba's correction, and vertical levels that of Gake et al., both in our own code, with the film's dielectric constants from perturbation theory in r²SCAN, at Γ in one to three of its cells.", "known_error": "In our tests, mostly on vacancies, H and main-group guests in oxides and nitrides, a site's thermodynamic level in HSE06 moved by 0.05 eV in VASP at the same structures (root mean square), by 0.2 in a cell four times as large, and by 0.2 with 60% more starts, which moved a mean of six sites by 0.1. Most hardly moved, and a few by 1 eV or more. Those starts moved HSE06's vertical levels by 0.4 eV, and formation energies in both HSE06 and r²SCAN by 0.2, apart from two sites in Si₃N₄. Where we compared them, HSE06's gaps of such cells lay from about 1.5 eV under measured ones (SiO₂ and AlN) to about 1 over (Nb₂O₅), so whether a level near an edge is in a real film's gap isn't settled.", "check_against_measurements": "In HSE06, eleven vertical levels in amorphous oxides were 0.9 eV from measured absorption, photoemission and detrapping energies (root mean square), which misses our bar of 0.6, though an absorption also has the attraction that these leave out. The error in a change was 1.2 eV, against 2.1 for predicting none. HSE06's thermodynamic levels in two silicate glasses failed against redox potentials in melts: under 80% of pairs were in order, and changes were worse than predicting none. A melt compensates each charge and these cells don't, and the errors follow the defect's charge, by about 1 eV for each unit.", "definitions": "A level is the Fermi level at which two relaxed charges are equal in energy, whatever barrier lies between them. A vertical level keeps the atoms of its first charge, and has no attraction between electron and hole. Each method's edges are its own highest filled and lowest empty levels of the same cell with nothing added. They can be tail states, and they and the film's own traps can lie on the miscoordinated atoms that a fast quench leaves. U is the level at which a charge gains an electron less that at which it loses one. It is given only at sites where every carrier is on or beside the defect, so its mean needn't be the difference of the mean levels. A carrier counts as spread if under about half of it lies in a sphere of 15 atoms' volume. So small a cell can't hold a shallow, hydrogen-like state. A state with no unpaired electron is spin-restricted. Each method has its own state of each charge, which is the lowest that it found, except that one with a spread carrier has to be 0.7 eV lower to count, and one with a carrier trapped elsewhere 0.5 eV. Charges that weren't tried can be lower, as the film itself can trap further carriers. A bond is any contact within 0.45 Å of the covalent radii's sum that no third atom bridges at over 80°. Formation energies have the Fermi level at the method's own valence edge, and exchange atoms with orthorhombic S₈ and O₂ molecules. They leave out what the glass itself gained, where undoing the defect shows a gain. An atom's spin or share is that in its Voronoi cell.", "charges_tried": ["+2", "+1", "0", "−1"], "site": "1 of 6", "place_angstrom": [9.29, 3.31, 8.1], "bonds_of_the_O_that_was_there_in_r2scan": "Ga at 1.88, Zn at 1.99, Zn at 2.07, In at 2.23 Å", "the_host_cells_atoms_by_number_of_bonds_in_r2scan": {"Ga": {"4": 6, "5": 8, "6": 1}, "In": {"5": 6, "6": 9}, "O": {"2": 1, "3": 20, "4": 38, "5": 1}, "Zn": {"4": 11, "5": 3, "6": 1}}, "structure_before_relaxing_made_from_the_r2scan_host": {"lattice_angstrom": [[10.942, -0.154, -0.306], [-0.154, 10.827, 0.158], [-0.302, 0.157, 10.75]], "positions_angstrom": {"Ga1": [3.92, 10.62, 8.98], "Ga2": [4.67, 2.75, 1.48], "Ga3": [8.18, 0.43, 5.32], "Ga4": [5.01, 9.77, 6.33], "Ga5": [0.41, 10.18, 9.8], "Ga6": [4.98, 7.7, 8.51], "Ga7": [7.88, 6.59, 10.1], "Ga8": [2.89, 10.76, 1.01], "Ga9": [5.82, 5.01, 3.67], "Ga10": [0.45, 5.38, 10.34], "Ga11": [8.26, 3.6, 6.56], "Ga12": [8.92, 6.56, 2.73], "Ga13": [6.26, 7.88, 3.9], "Ga14": [7.44, 6.81, 6.64], "Ga15": [8.37, 9.06, 1.46], "In16": [-0.2, 1.94, 5.29], "In17": [5.55, 2.37, 5.08], "In18": [5.66, 10.84, 2.97], "In19": [5.35, 5.43, 0.11], "In20": [1.69, 7.91, 7.05], "In21": [1.86, 0.28, 6.72], "In22": [2.35, 1.67, 3.27], "In23": [3.07, 6.03, 2.58], "In24": [0.12, 4.09, 2.6], "In25": [2.75, 7.51, -0.29], "In26": [2.45, 4.02, 5.53], "In27": [0.57, 8.9, 2.4], "In28": [7.82, 9.44, 8.82], "In29": [8.68, 3.73, 10.2], "In30": [10.15, 1.23, 0.97], "O31": [9.84, 9.07, 9.24], "O32": [10.08, 5.34, 3.38], "O33": [4.79, 6.64, 4.02], "O34": [7.09, 9.92, 10.76], "O35": [3.82, 6.34, 9.24], "O36": [3.52, 3.52, 7.54], "O37": [1.39, 9.42, 11.23], "O38": [9.79, 8.13, 3.26], "O39": [4.58, 4.26, 5.17], "O40": [9.6, 5.67, 9.81], "O41": [1.33, 4.12, 9.21], "O42": [6.87, 3.57, 4.03], "O43": [8.33, 0.29, 7.45], "O44": [0.33, 1.56, 7.42], "O45": [2.93, 1.9, 1.26], "O46": [1.66, 6.07, 0.93], "O47": [4.3, 7.04, 1.15], "O48": [4.81, 9.42, 4.46], "O49": [6.53, 3.07, 7.01], "O50": [3.78, 11.0, 7.17], "O51": [2.11, 4.25, 3.4], "O52": [8.77, 2.26, 5.42], "O53": [2.21, -0.34, 2.62], "O54": [9.93, 10.03, 1.48], "O55": [2.04, 1.89, 5.3], "O56": [8.43, 5.36, 6.09], "O57": [6.29, 0.52, 5.81], "O58": [7.02, 4.96, 10.36], "O59": [2.82, 0.84, 9.75], "O60": [5.72, 6.28, 7.21], "O61": [6.14, 7.41, 10.08], "O62": [4.22, 3.69, 10.53], "O63": [6.76, 8.94, 2.45], "O64": [2.45, 5.96, 6.43], "O65": [1.06, 6.87, 9.0], "O66": [7.18, 8.17, 5.47], "O67": [4.83, 4.52, 2.15], "O68": [5.95, 9.24, 7.88], "O69": [6.26, 1.79, 1.43], "O70": [7.18, 6.3, 3.23], "O71": [4.48, 1.68, 3.42], "O72": [1.47, 9.47, 5.53], "O73": [0.13, 1.08, 10.25], "O74": [8.47, 7.42, 11.72], "O75": [7.66, 0.65, 3.5], "O76": [-0.36, 7.47, 6.56], "O77": [9.75, 10.63, 5.23], "O78": [3.97, 8.96, 9.68], "O79": [1.44, 9.65, 8.36], "O80": [11.18, 1.84, 2.84], "O81": [5.44, 1.08, 9.13], "O82": [4.58, 10.18, 1.33], "O83": [0.31, 4.06, 5.92], "O84": [2.0, 7.68, 3.3], "O85": [8.15, 7.33, 8.29], "O86": [9.11, 3.06, 1.6], "O87": [3.84, 8.24, 6.88], "O88": [8.72, 1.49, -0.64], "O89": [0.32, 3.55, 0.58], "Zn90": [0.23, 3.51, 7.78], "Zn91": [1.79, 2.4, -0.31], "Zn92": [9.68, 1.3, 8.42], "Zn93": [5.19, 4.44, 7.19], "Zn94": [7.72, 2.47, 2.73], "Zn95": [6.65, 0.99, 10.67], "Zn96": [2.66, 5.19, 8.29], "Zn97": [6.65, 1.21, 7.69], "Zn98": [10.31, 8.85, 5.02], "Zn99": [5.57, 8.6, 0.63], "Zn100": [10.29, 5.62, 5.32], "Zn101": [4.0, 2.49, 9.1], "Zn102": [2.89, 9.17, 4.14], "Zn103": [4.2, 6.64, 5.83], "Zn104": [10.15, 7.34, 8.29], "S105": [9.29, 3.31, 8.1]}}, "gap_in_hse06_ev": 2.77, "gap_in_r2scan_ev": 1.57, "levels": [{"charges": "+2/+1", "above_valence_edge_in_hse06_ev": 2.29, "below_conduction_edge_in_hse06_ev": 0.48, "above_valence_edge_in_r2scan_ev": 1.14}, {"charges": "+1/0", "above_valence_edge_in_hse06_ev": 1.04, "below_conduction_edge_in_hse06_ev": 1.73, "above_valence_edge_in_r2scan_ev": 0.32}, {"charges": "0/−1", "above_valence_edge_in_hse06_ev": null, "below_conduction_edge_in_hse06_ev": null, "notes_on_hse06": ["Here there is no value, as a carrier is spread over the cell at charge −1."]}, {"charges": "+2/0", "above_valence_edge_in_hse06_ev": 1.66, "below_conduction_edge_in_hse06_ev": 1.11, "above_valence_edge_in_r2scan_ev": 0.73}], "vertical_levels": [{"from_charge": "+1", "to_charge": "0", "above_valence_edge_in_hse06_ev": 2.16, "below_conduction_edge_in_hse06_ev": 0.61}, {"from_charge": "0", "to_charge": "+1", "above_valence_edge_in_hse06_ev": 0.07, "below_conduction_edge_in_hse06_ev": 2.7}], "u_by_charge_in_hse06_ev": {"+1": -1.25}, "states_in_hse06": [{"charge": "+2", "unpaired_electrons": 0, "carriers": "on or beside the defect", "lowest_of_the_charges_tried_at_fermi_levels": "below 1.66 eV", "formation_energy_in_r2scan_ev": 0.67, "correction_included_in_hse06_ev": 0.71, "bonds_of_the_added_S": "O at 1.71, Zn at 2.41, In at 2.79 Å", "new_bonds_between_anions": ["O40–S105 at 1.70 Å"], "other_minima": [{"uncorrected_energy_over_this_in_hse06_ev": 0.14, "unpaired_electrons": 0}], "unpaired_electrons_tried_in_either_method": [0, 2], "starts": {"HSE06": 2, "r²SCAN": 18}, "largest_force_ev_per_angstrom": 0.031, "relaxed_positions_of_atoms_that_moved_over_0.15_angstrom": {"Ga1": [4.11, 10.56, 8.83], "Ga2": [4.85, 2.72, 1.58], "Ga4": [5.24, 9.56, 6.24], "Ga5": [0.61, 10.31, 9.73], "Ga7": [7.84, 6.69, 10.22], "Ga8": [3.07, 10.81, 0.94], "Ga9": [5.69, 4.91, 3.72], "Ga10": [0.42, 5.14, 10.49], "Ga11": [7.73, 3.71, 5.71], "Ga13": [6.13, 7.79, 3.88], "Ga15": [8.46, 9.12, 1.69], "In17": [4.89, 2.02, 5.51], "In18": [5.73, 10.79, 3.21], "In19": [5.3, 5.53, 0.25], "In21": [2.07, 0.34, 6.55], "In22": [2.43, 1.77, 3.17], "In23": [2.92, 6.11, 2.59], "In27": [0.56, 9.1, 2.25], "In29": [7.32, 3.34, 10.83], "In30": [10.07, 1.34, 0.48], "O31": [9.91, 9.4, 8.83], "O33": [4.67, 6.53, 4.04], "O34": [7.16, 9.78, 10.87], "O38": [9.62, 8.25, 3.16], "O40": [9.65, 5.5, 9.55], "O43": [8.18, 0.19, 7.29], "O44": [0.44, 1.56, 7.25], "O45": [3.15, 2.0, 1.17], "O48": [4.72, 9.27, 4.36], "O50": [3.96, 11.05, 7.01], "O53": [2.32, -0.24, 2.49], "O54": [9.95, 10.2, 1.39], "O55": [2.58, 1.97, 5.28], "O56": [8.3, 5.42, 5.98], "O57": [6.22, 0.35, 5.4], "O58": [7.11, 5.29, 11.15], "O59": [2.97, 0.79, 9.7], "O62": [4.99, 3.6, 10.5], "O65": [1.07, 7.06, 8.88], "O66": [6.78, 8.18, 5.62], "O68": [5.87, 9.27, 8.01], "O69": [6.5, 1.89, 1.47], "O73": [0.27, 1.14, 10.16], "O74": [8.64, 7.5, 11.69], "O75": [7.89, 0.41, 3.4], "O77": [9.75, 10.59, 5.44], "O79": [1.48, 9.81, 8.19], "O80": [11.32, 1.89, 3.05], "O82": [4.82, 10.38, 1.3], "O84": [1.82, 7.78, 3.19], "O86": [9.13, 2.85, 1.63], "O88": [8.32, 1.44, -0.77], "O89": [0.5, 3.43, 0.77], "Zn90": [-0.01, 3.39, 7.92], "Zn92": [10.1, -0.03, 7.25], "Zn94": [7.87, 2.28, 2.97], "Zn95": [6.3, 0.61, 10.84], "Zn97": [7.16, 1.59, 8.14], "Zn98": [10.37, 8.85, 4.87], "Zn101": [4.13, 2.46, 9.19], "Zn104": [10.19, 7.46, 8.17], "S105": [9.01, 4.14, 8.75]}}, {"charge": "+1", "unpaired_electrons": 1, "carriers": "on or beside the defect", "formation_energy_in_r2scan_ev": 1.82, "correction_included_in_hse06_ev": 0.26, "bonds_of_the_added_S": "Zn at 2.27, Zn at 2.46, In at 2.54, Ga at 2.64 Å", "atoms_with_most_spin": [{"atom": "S105", "spin": 0.66}, {"atom": "O88", "spin": 0.14, "from_the_added_atom_angstrom": 2.8, "bonds": "Zn at 2.05, In at 2.13, Zn at 2.16, In at 2.21 Å"}], "unpaired_electrons_tried_in_either_method": [1], "starts": {"HSE06": 2, "r²SCAN": 19}, "largest_force_ev_per_angstrom": 0.026, "relaxed_positions_of_atoms_that_moved_over_0.15_angstrom": {"Ga1": [4.33, 10.59, 8.83], "Ga2": [4.7, 2.82, 1.34], "Ga3": [8.18, 0.4, 5.01], "Ga4": [5.33, 9.52, 6.17], "Ga5": [0.6, 10.38, 9.75], "Ga8": [3.01, 10.79, 0.88], "Ga9": [5.67, 4.86, 3.73], "Ga11": [7.82, 3.6, 5.7], "Ga13": [6.07, 7.77, 3.86], "Ga15": [8.38, 9.1, 1.71], "In17": [5.03, 1.93, 5.54], "In21": [2.13, 0.26, 6.63], "In27": [0.58, 8.94, 2.25], "In28": [7.72, 9.55, 8.93], "In29": [8.64, 3.85, 10.53], "O31": [9.9, 9.46, 8.88], "O33": [4.64, 6.49, 4.05], "O38": [9.63, 8.21, 3.24], "O39": [4.54, 4.08, 5.18], "O40": [9.54, 5.79, 9.89], "O43": [8.17, 0.24, 7.35], "O44": [0.47, 1.43, 7.3], "O48": [4.72, 9.23, 4.35], "O49": [6.45, 2.9, 6.81], "O50": [4.03, 11.12, 6.97], "O52": [8.85, 2.18, 5.17], "O57": [6.37, 0.24, 5.29], "O58": [7.02, 5.08, 10.66], "O59": [3.03, 0.73, 9.61], "O66": [6.75, 8.14, 5.6], "O68": [5.85, 9.36, 8.0], "O70": [7.08, 6.23, 3.39], "O71": [4.46, 1.5, 3.61], "O73": [0.4, 1.14, 10.47], "O75": [7.91, 0.44, 3.13], "O77": [9.76, 10.55, 5.37], "O81": [5.65, 1.17, 9.1], "O82": [4.71, 10.31, 1.3], "O84": [1.84, 7.68, 3.24], "O86": [9.17, 2.95, 1.74], "O88": [8.59, 1.63, -0.61], "O89": [0.26, 3.73, 0.64], "Zn90": [0.26, 3.28, 7.84], "Zn91": [1.76, 2.61, -0.16], "Zn92": [10.03, -0.04, 7.21], "Zn95": [6.56, 0.95, 10.84], "Zn97": [7.33, 1.73, 8.2], "Zn98": [10.45, 8.78, 4.9], "Zn104": [10.13, 7.52, 8.23], "S105": [9.02, 3.5, 8.05]}}, {"charge": "0", "unpaired_electrons": 0, "lowest_of_the_charges_tried_at_fermi_levels": "above 1.66 eV", "formation_energy_in_r2scan_ev": 2.14, "bonds_of_the_added_S": "Zn at 2.30, Zn at 2.40, Zn at 2.49, In at 2.50, Ga at 2.65 Å", "other_minima": [{"uncorrected_energy_over_this_in_hse06_ev": 0.13, "unpaired_electrons": 0}], "unpaired_electrons_tried_in_either_method": [0], "starts": {"HSE06": 2, "r²SCAN": 13}, "largest_force_ev_per_angstrom": 0.021, "relaxed_positions_of_atoms_that_moved_over_0.15_angstrom": {"Ga1": [4.39, 10.61, 8.8], "Ga2": [4.57, 2.81, 1.32], "Ga3": [8.24, 0.48, 4.86], "Ga4": [5.36, 9.54, 6.14], "Ga8": [2.99, 10.75, 0.83], "Ga9": [5.61, 4.91, 3.73], "Ga11": [7.81, 3.65, 5.7], "Ga12": [8.8, 6.55, 2.82], "Ga13": [6.06, 7.81, 3.82], "In17": [4.98, 1.96, 5.47], "In21": [2.07, 0.29, 6.77], "In29": [8.72, 3.74, 10.52], "In30": [9.67, 1.09, 1.61], "O33": [4.62, 6.54, 4.03], "O39": [4.48, 4.11, 5.16], "O42": [6.77, 3.55, 4.14], "O43": [8.43, 0.26, 7.59], "O44": [0.48, 1.53, 7.37], "O48": [4.73, 9.3, 4.32], "O49": [6.38, 2.93, 6.74], "O50": [4.04, 11.14, 6.94], "O52": [8.83, 2.24, 5.17], "O56": [8.3, 5.42, 5.88], "O57": [6.46, 0.28, 5.25], "O58": [7.06, 4.97, 10.57], "O59": [3.12, 0.72, 9.59], "O66": [6.74, 8.16, 5.56], "O68": [5.91, 9.4, 7.97], "O69": [6.12, 1.86, 1.45], "O70": [7.04, 6.25, 3.31], "O71": [4.44, 1.51, 3.55], "O73": [0.24, 1.02, 10.14], "O75": [7.97, 0.66, 2.97], "O81": [5.68, 1.23, 9.07], "O86": [9.08, 3.21, 1.87], "O88": [8.74, 1.49, -0.21], "O89": [0.25, 3.76, 0.68], "Zn91": [1.53, 2.46, -0.16], "Zn92": [9.85, 1.2, 8.47], "Zn94": [7.46, 2.65, 2.65], "Zn97": [7.2, 1.66, 7.96], "S105": [8.99, 3.39, 8.06]}}, {"charge": "−1", "unpaired_electrons": 1, "carriers": "some spread over the cell", "bonds_of_the_added_S": "Zn at 2.31, Zn at 2.40, In at 2.50, Zn at 2.50, Ga at 2.65 Å", "atoms_with_most_spin": [{"atom": "In27", "spin": 0.03, "from_the_added_atom_angstrom": 7.4, "bonds": "O at 2.05, O at 2.07, O at 2.20, O at 2.25, O at 2.37 Å"}], "other_minima": [{"uncorrected_energy_over_this_in_hse06_ev": 0.11, "unpaired_electrons": 1}], "unpaired_electrons_tried_in_either_method": [1], "starts": {"HSE06": 4, "r²SCAN": 13}, "largest_force_ev_per_angstrom": 0.009, "relaxed_positions_of_atoms_that_moved_over_0.15_angstrom": {"Ga1": [4.39, 10.61, 8.8], "Ga2": [4.57, 2.81, 1.35], "Ga3": [8.24, 0.48, 4.87], "Ga4": [5.35, 9.56, 6.15], "Ga8": [3.0, 10.76, 0.83], "Ga9": [5.62, 4.92, 3.74], "Ga11": [7.81, 3.66, 5.7], "Ga12": [8.79, 6.54, 2.83], "Ga13": [6.06, 7.82, 3.83], "In17": [4.96, 1.96, 5.47], "In21": [2.07, 0.29, 6.77], "In29": [8.72, 3.74, 10.52], "In30": [9.67, 1.09, 1.61], "O33": [4.62, 6.55, 4.03], "O38": [9.62, 8.18, 3.26], "O39": [4.49, 4.14, 5.17], "O40": [9.6, 5.82, 9.8], "O43": [8.42, 0.27, 7.59], "O44": [0.47, 1.54, 7.37], "O46": [1.68, 6.22, 0.88], "O48": [4.72, 9.31, 4.32], "O49": [6.38, 2.93, 6.74], "O50": [4.04, 11.12, 6.94], "O52": [8.83, 2.24, 5.18], "O56": [8.29, 5.42, 5.88], "O57": [6.45, 0.29, 5.26], "O58": [7.05, 4.97, 10.56], "O59": [3.11, 0.72, 9.58], "O66": [6.74, 8.17, 5.56], "O68": [5.92, 9.4, 7.97], "O70": [7.03, 6.25, 3.32], "O71": [4.45, 1.54, 3.53], "O73": [0.24, 1.03, 10.14], "O75": [7.97, 0.66, 2.97], "O81": [5.68, 1.22, 9.07], "O86": [9.08, 3.21, 1.87], "O88": [8.74, 1.49, -0.23], "O89": [0.24, 3.77, 0.68], "Zn91": [1.53, 2.47, -0.15], "Zn92": [9.85, 1.2, 8.47], "Zn94": [7.46, 2.65, 2.65], "Zn97": [7.2, 1.67, 7.96], "S105": [8.99, 3.4, 8.06]}}]}